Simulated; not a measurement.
{"formula": "C4H4KN3O5", "space_group": "P2_1/c", "property": "band gap", "method": {"name": "HSE06, without phonons or spin–orbit coupling, but for the values that name the coupling", "program": "dft", "known_error": "In our tests on crystals other than halides to which it gave 4 to 6 eV, HSE06 missed 14 measured band gaps by 0.4 eV on average, nearly always too narrow, and 28 edges of absorption by as much, either way."}, "values": {"band_gap_eV": 5.17, "gap_type": "direct", "valence_top_at": "Γ", "conduction_bottom_at": "Γ", "least_direct_gap_eV": 5.17, "band_gap_with_spin_orbit_eV": 5.17}, "structure": {"cell": {"a": 6.448, "b": 17.311, "c": 6.489, "beta": 94.77}, "sites": [["K", "4e", 0.1827, 0.0723, 0.1739], ["C", "4e", 0.028, 0.734, 0.6993], ["C", "4e", 0.2387, 0.7492, 0.2991], ["C", "4e", 0.3965, 0.7004, 0.8707], ["C", "4e", 0.416, 0.6154, 0.8799], ["O", "4e", 0.0207, 0.1636, 0.8315], ["O", "4e", 0.0869, 0.21, 0.3521], ["O", "4e", 0.2154, 0.5135, 0.3166], ["O", "4e", 0.2543, 0.5763, 0.8066], ["O", "4e", 0.4216, 0.086, 0.5463], ["N", "4e", 0.3118, 0.6763, 0.3301], ["N", "4e", 0.4455, 0.2464, 0.5596], ["N", "4e", 0.4974, 0.1797, 0.0837], ["H", "4e", 0.1286, 0.6144, 0.7463], ["H", "4e", 0.283, 0.0144, 0.7106], ["H", "4e", 0.2562, 0.5675, 0.3049], ["H", "4e", 0.298, 0.2311, 0.4836]], "relaxed_in": "r²SCAN+rVV10", "starting_structure": "a measured one from the Crystallography Open Database"}, "ground_state": {"method": "r²SCAN+rVV10", "program": "dft", "energy_above_hull_meV_per_atom": 163, "band_gap_eV": 3.91, "magnetic_order": "none"}, "notes_on_the_results": {"notes": ["Spin–orbit coupling doesn't change the gap in r²SCAN on this structure, and so is taken not to change HSE06's."]}, "run_times": {"this_property": ["HSE06 single point with band energies (68 atoms, 10 k-points, bands at 8 k-points): 33 s on 32 vCPUs (AMD EPYC).", "r²SCAN single point, 2 runs (68 atoms): 12 s (16 k-points) and 23 s (60 k-points) on 16 vCPUs (AMD EPYC).", "r²SCAN single point with band energies, 2 runs (68 atoms, 16 k-points): 25 s (bands at 30 k-points) and 41 s (bands at 63 k-points) on 16 vCPUs (AMD EPYC).", "r²SCAN+SOC single point with band energies (68 atoms, 16 k-points, with a search for the band edges over many further k-points): 39 s on 16 vCPUs (AMD EPYC).", "Together these used 55 vCPU-minutes.", "Of these, the runs added for a study of the band edges with spin–orbit coupling (methods run: r²SCAN, r²SCAN+SOC) used 37 vCPU-minutes.", "A calculation may also rest on runs that weren't added for it."]}}